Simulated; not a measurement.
{"formula": "Er2FeSi2", "space_group": "C2/m", "property": "magnetic moments under pressure", "method": {"name": "r²SCAN, from cells of slightly less and more volume with the shape and atoms relaxed, at 0 K", "program": "our DFT code", "known_error": "In our tests of r²SCAN on three strongly magnetic metals, the net moment's fall with pressure was within 12% of the measured one in two of them, but three times too small in YFe₂, and in 29 crystals whose d ln m/d ln V was 1 or more, another meta-GGA found no magnetic order in half, and typically differed by a factor of two in the rest; none of those tests used our PAW files with 4f in the core."}, "notes": ["The remaining notes are on the crystal's structure and ground state.", "Er is calculated as trivalent, with its 4f electrons held in the core, so their moment and levels are left out. Its PAW file is pslibrary's, regenerated with an added f projector that was set by agreement with VASP.", "r²SCAN puts the magnetic metals Cr, Fe and Co too low in energy beside many of their compounds, so one that has been made can seem unstable, most of all where that element is among its competing phases.", "r²SCAN can give a metal moments that are too large, or that the real one lacks, and can choose the wrong order."], "caution": "The crystal's structure or ground state is in some doubt; see the notes after the results.", "structure": {"cell": {"a": 10.373, "b": 4.137, "c": 9.915, "beta": 118.42}, "sites": [["Er", "4i", -0.0023, 0, 0.1723], ["Er", "4i", 0.1884, 0, 0.6077], ["Fe", "4i", 0.2734, 0, 0.1329], ["Si", "4i", 0.3523, 0, 0.9365], ["Si", "4i", 0.4933, 0, 0.621]], "relaxed_in": "r²SCAN", "starting_structure": "a measured one from the Crystallography Open Database"}, "values": {"log_moment_slope_with_log_volume": 1.28, "hydrostatic_bulk_modulus_GPa": 99.4}, "ground_state": {"method": "r²SCAN", "program": "our DFT code", "energy_above_hull_meV_per_atom": 2, "magnetic_order_without_4f_moments": "antiferromagnetic"}, "notes_on_the_results": {"notes": ["With 2% less and more volume (steps of 0.02 in ln V), and the shape and atoms relaxed, in the same magnetic order, the pressure changes by +2.07 and −1.91 GPa, which is a bulk modulus of 99.4 GPa. Each 1% of volume changes a by 0.39%, b by 0.28% and c by 0.32%, and the angles too.", "The integral of the spin density's size, which is 0.62 μB per atom, changes by −2.66% when squeezed and by +2.47% when stretched, so d ln m/d ln V is 1.28.", "The remaining notes are on the crystal's structure and ground state.", "In its magnetic order, a distortion shifts atoms by up to 0.03 Å, which is averaged out in the structure that is given."]}, "run_times": {"this_property": ["Our DFT code, r²SCAN relaxation in a fixed cell, 9 runs (20 atoms, 270 k-points, spin-polarised): from 1.8 min (2 steps) to 3.7 min (5 steps) on 16 vCPUs (AMD EPYC), summing to 27 min."]}}